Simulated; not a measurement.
{"formula": "Sc2In3Ga3", "space_group": "Pmmm", "property": "electric field gradients and quadrupole couplings", "method": {"name": "r²SCAN", "program": "dft", "known_error": "In our tests on 74 crystals, 83 quadrupole couplings of various elements lay typically 10% from the measured ones, and within 25% four times in five, though small ones can be far off."}, "notes": ["The gradients are for atoms at rest. Vzz is the tensor's principal value of largest size. A coupling is the size of eQVzz/h, for the isotope's tabulated quadrupole moment Q (Stone, IAEA, INDC(NDS)-0833, 2021). A site's number counts its element's sites in the structure's order.", "Spin–orbit coupling is left out, which can move the gradients at and beside In. In our tests it moved some heavy elements' by next to nothing, and Bi's in Bi₂Se₃ by over half."], "caution": "Some of these results are doubtful; see the notes after them.", "structure": {"cell": {"a": 4.224, "b": 4.314, "c": 8.725}, "sites": [["Sc", "2q", 0, 0, 0.261], ["In", "1b", 0.5, 0, 0], ["In", "1e", 0, 0.5, 0], ["In", "1g", 0, 0.5, 0.5], ["Ga", "1d", 0.5, 0, 0.5], ["Ga", "2t", 0.5, 0.5, 0.2582]], "relaxed_in": "r²SCAN", "starting_structure": "a calculated one from the Alexandria database"}, "values": {"sites": {"Sc": {"Vzz_1e21_V_per_m2": -0.27, "asymmetry": 0.37, "isotope": "45Sc", "quadrupole_coupling_size_MHz": 1.45, "highest_NQR_line_MHz": 0.307}, "In1": {"Vzz_1e21_V_per_m2": 9.03, "asymmetry": 0.22, "isotope": "115In", "quadrupole_coupling_size_MHz": 169, "highest_NQR_line_MHz": 28.0}, "In2": {"Vzz_1e21_V_per_m2": 8.67, "asymmetry": 0.24, "isotope": "115In", "quadrupole_coupling_size_MHz": 162, "highest_NQR_line_MHz": 26.8}, "In3": {"Vzz_1e21_V_per_m2": 11.2, "asymmetry": 0.12, "isotope": "115In", "quadrupole_coupling_size_MHz": 209, "highest_NQR_line_MHz": 34.7}, "Ga1": {"Vzz_1e21_V_per_m2": 7.27, "asymmetry": 0.34, "Vzz_axis": "along b", "isotope": "69Ga", "quadrupole_coupling_size_MHz": 30.0, "highest_NQR_line_MHz": 15.3}, "Ga2": {"Vzz_1e21_V_per_m2": 6.87, "asymmetry": 0.15, "Vzz_axis": "along c", "isotope": "69Ga", "quadrupole_coupling_size_MHz": 28.4, "highest_NQR_line_MHz": 14.3}}}, "ground_state": {"method": "r²SCAN", "program": "dft", "energy_above_hull_meV_per_atom": 39, "magnetic_order": "none"}, "notes_on_the_results": {"notes": ["By Löwdin's projections, Ga1's p orbital along the axis of Vzz holds 0.58 electrons, and the two across it 0.78 each on average; Ga2's p orbital along the axis of Vzz holds 0.59 electrons, and the two across it 0.78 each on average. These counts move charge from anions to cations, so they compare only between sites with like neighbours, and to about 0.03 electron. In our tests an imbalance of under 0.2 electron followed the gradient poorly.", "At Sc, In1, In2 and In3, a coarser mesh of k-points may change the gradient by up to a quarter, or by 0.04 × 10²¹ V/m² where it is small."]}, "run_times": {"this_property": ["r²SCAN single point with electric field gradients, 2 runs (8 atoms): 11 s (1,210 k-points) and 14 s (2,520 k-points) on 16 vCPUs (AMD EPYC).", "r²SCAN single point (8 atoms, 512 k-points): 21 s on 4 vCPUs (AMD EPYC).", "Together these used 8.1 vCPU-minutes."]}}